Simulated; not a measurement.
{"material": "amorphous Al₀.₈P₀.₂O₁.₇ on Si", "family": "amorphous insulators on silicon, germanium and other cubic channels", "design": {"channel": "Si", "host": "Al", "guest": "P", "share": 0.2, "nitrogen": 0}, "what": "one periodic stack of amorphous Al₀.₈P₀.₂O₁.₇ and Si(001), with two interfaces", "formula": "Al40O101P10Si88", "method": "A stack is periodic, with two abrupt interfaces on Si(001), and has no native oxide, interlayer, hydrogen or fixed charge. The insulator has just enough extra anions to take the electrons of the faces' cut bonds. The insulator was melted and quenched between the faces by the learned potential PET-MAD, with every mass set to 25 u, under restraints that keep the channel whole, its back bonds free of anions, the anions apart and the film unpolarised. Then r²SCAN relaxed it for up to about eight steps at one k-point, with the channel's inner planes held, and lined up the two sides by the potentials at their atoms. The insulator's edges are medians over 6 cells of the glass alone, which PET-MAD quenched and r²SCAN relaxed. They are from PBE0 with 1/ε∞ of exact exchange, in one snapshot of PET-MAD's zero-point and 300 K vibrations. The channel's edges are HSE06's at r²SCAN's lattice, with the valence edge raised as spin–orbit coupling raises r²SCAN's. The code is our DFT code, but for the channel's lattice and spin–orbit shift and the glass's ε∞, which are VASP's.", "check_against_measurements": {"summary": "This method failed its check, against internal photoemission from one group on 12 channels and photoemission from seven groups on silicon. Between channels, a change in the insulator's conduction edge over the channel's valence edge was 0.68 eV off (root mean square), where 0.5 was allowed and predicting no change gives 0.70. A change of insulator was 0.69 eV off for electrons, against 0.64, and 0.87 for holes, against 0.92. Without silica, both were about twice as far off as predicting no change. Against internal photoemission, the conduction edges of insulators other than silica lay 0.5 eV too low on silicon, on average, and 0.5 eV too high on germanium. Barriers for holes were 0.7 eV too high on average, and Al₂O₃'s and HfO₂'s on silicon 0.9 to 2.3 eV too high. Nine of the alloy channels weren't compared, SiGe among them. The channel's gap, which the barrier for electrons subtracts, is unchecked, as are the density, the permittivity and the bonds.", "properties": {}}, "caveats": ["The potential feels no long-range field, and it sets where the ions near the interface end up, and so the interface's dipole. Melting eight pairs again in r²SCAN moved their mean barriers by up to 0.7 eV, and the standard errors leave that out.", "A stack has a gap if r²SCAN gives it over 0.3 eV at its one k-point. The others are averaged in, and the mean is unsound if they are the majority.", "By our own rule, a cell is partly crystallised if its cations' strongest Bragg peak is over half a perfect crystal's. Glassy ones have 0.15 to 0.4 of it, and some lie between.", "The hybrid's gaps of these glasses can miss those of real films by about 2 eV either way. Silica's is 9.9 eV against a measured 8.9 (Afanas'ev and Stesmans, 2000)."], "why_null": "On silicon, melts by this potential put the conduction edges of Al₂O₃, AlN and ZrO₂ 0.9 to 1.7 eV below those from internal photoemission, so such melts' barriers are left null where the cations are mostly Al or mostly Zr.", "against_photoemission": "This very pair wasn't compared. In the check's Al₂O₃ on Si, the insulator's conduction edge over the channel's valence edge is 1.37 eV below the median of 4 series of measurements (whose values span 0.6 eV), and the barrier for holes is 1.87 eV above the median of 6 series of measurements (whose values span 1.0 eV). This design may miss by another amount.", "this_stack": {"electron_barrier_ev": null, "hole_barrier_ev": null, "r2scan_gap_at_one_k_point_ev": 1.251}, "mean_of_all_stacks": {"electron_barrier_ev": null, "hole_barrier_ev": null, "percent_with_a_gap": 30.0}, "partly_crystallised": false, "strongest_bragg_peak_of_the_cations": 0.203, "mean_atom_of_the_channel_faces": {"bonds_to_insulator_anions": 2.0, "bonds_to_insulator_cations": 0.0, "bonds_along_the_face": 0.0, "share_with_under_four_bonds": 0.0}, "largest_force_left_ev_angstrom": 0.043, "quench_ps": 13.8, "structure_from_learned_potential": {"lattice_angstrom": [[10.88, 0.0, 0.0], [0.0, 10.88, 0.0], [0.0, 0.0, 32.629]], "sites_fractional": [["Si", 0.9529, 0.9895, 0.4233], ["Si", 0.277, 0.2681, 0.4131], ["Si", 0.0392, 0.5443, 0.4175], ["Si", 0.239, 0.7531, 0.4067], ["Si", 0.442, 0.9545, 0.4217], ["Si", 0.7225, 0.2447, 0.4134], ["Si", 0.478, 0.4848, 0.4121], ["Si", 0.7585, 0.7649, 0.4203], ["Si", 0.1254, 0.3806, 0.3775], ["Si", 0.3735, 0.1146, 0.3748], ["Si", 0.1061, 0.8899, 0.3764], ["Si", 0.3725, 0.6269, 0.3711], ["Si", 0.6186, 0.3788, 0.3703], ["Si", 0.869, 0.1317, 0.3763], ["Si", 0.6106, 0.8729, 0.3807], ["Si", 0.876, 0.6294, 0.3778], ["Si", 0.0011, 0.2518, 0.3353], ["Si", 0.2428, 0.9998, 0.3334], ["Si", 0.9959, 0.7535, 0.3339], ["Si", 0.2479, 0.4965, 0.3324], ["Si", 0.4966, 0.2436, 0.3323], ["Si", 0.7435, 0.9984, 0.3362], ["Si", 0.5035, 0.7506, 0.3332], ["Si", 0.7536, 0.5039, 0.3339], ["Si", 0.125, 0.125, 0.2918], ["Si", 0.375, 0.375, 0.2918], ["Si", 0.125, 0.625, 0.2918], ["Si", 0.375, 0.875, 0.2918], ["Si", 0.625, 0.125, 0.2918], ["Si", 0.875, 0.375, 0.2918], ["Si", 0.625, 0.625, 0.2918], ["Si", 0.875, 0.875, 0.2918], ["Si", 0.0, 0.0, 0.2501], ["Si", 0.25, 0.25, 0.2501], ["Si", 0.0, 0.5, 0.2501], ["Si", 0.25, 0.75, 0.2501], ["Si", 0.5, 0.0, 0.2501], ["Si", 0.75, 0.25, 0.2501], ["Si", 0.5, 0.5, 0.2501], ["Si", 0.75, 0.75, 0.2501], ["Si", 0.125, 0.375, 0.2084], ["Si", 0.375, 0.125, 0.2084], ["Si", 0.125, 0.875, 0.2084], ["Si", 0.375, 0.625, 0.2084], ["Si", 0.625, 0.375, 0.2084], ["Si", 0.875, 0.125, 0.2084], ["Si", 0.625, 0.875, 0.2084], ["Si", 0.875, 0.625, 0.2084], ["Si", 0.0, 0.25, 0.1667], ["Si", 0.25, 0.0, 0.1667], ["Si", 0.0, 0.75, 0.1667], ["Si", 0.25, 0.5, 0.1667], ["Si", 0.5, 0.25, 0.1667], ["Si", 0.75, 0.0, 0.1667], ["Si", 0.5, 0.75, 0.1667], ["Si", 0.75, 0.5, 0.1667], ["Si", 0.125, 0.125, 0.125], ["Si", 0.375, 0.375, 0.125], ["Si", 0.125, 0.625, 0.125], ["Si", 0.375, 0.875, 0.125], ["Si", 0.625, 0.125, 0.125], ["Si", 0.875, 0.375, 0.125], ["Si", 0.625, 0.625, 0.125], ["Si", 0.875, 0.875, 0.125], ["Si", 0.0047, 0.9962, 0.0819], ["Si", 0.2504, 0.2512, 0.081], ["Si", 0.9973, 0.5047, 0.0816], ["Si", 0.2511, 0.7484, 0.0829], ["Si", 0.497, 0.0039, 0.0848], ["Si", 0.7482, 0.2519, 0.0835], ["Si", 0.5021, 0.4963, 0.0818], ["Si", 0.758, 0.7441, 0.0819], ["Si", 0.1184, 0.3756, 0.0402], ["Si", 0.3858, 0.1321, 0.0391], ["Si", 0.134, 0.8742, 0.0385], ["Si", 0.3741, 0.6196, 0.0414], ["Si", 0.6342, 0.3805, 0.0381], ["Si", 0.8739, 0.1235, 0.0438], ["Si", 0.6171, 0.8666, 0.0475], ["Si", 0.8871, 0.6335, 0.0337], ["Si", 0.9703, 0.2659, 0.0], ["Si", 0.2912, 0.9757, 0.0011], ["Si", 0.0453, 0.7394, 0.9879], ["Si", 0.2322, 0.5143, 0.9993], ["Si", 0.5422, 0.2295, 0.9956], ["Si", 0.723, 0.0087, 0.0096], ["Si", 0.4878, 0.7592, 0.0013], ["Si", 0.7776, 0.4849, 0.9939], ["O", 0.445, 0.6484, 0.5239], ["O", 0.2613, 0.0318, 0.9579], ["O", 0.6349, 0.1131, 0.9892], ["O", 0.1316, 0.1552, 0.7465], ["O", 0.4891, 0.7331, 0.7295], ["Al", 0.0111, 0.9053, 0.9018], ["Al", 0.3763, 0.8299, 0.7483], ["O", 0.5928, 0.4663, 0.7344], ["O", 0.2137, 0.7532, 0.7288], ["Al", 0.25, 0.1894, 0.7808], ["O", 0.9806, 0.5025, 0.4601], ["O", 0.0155, 0.1898, 0.9614], ["O", 0.7547, 0.9434, 0.6832], ["P", 0.7553, 0.914, 0.9231], ["O", 0.2373, 0.5338, 0.8394], ["O", 0.8819, 0.4511, 0.5345], ["Al", 0.2738, 0.3694, 0.9175], ["O", 0.3115, 0.4859, 0.5804], ["Al", 0.914, 0.3261, 0.6696], ["O", 0.4701, 0.0117, 0.6556], ["O", 0.3332, 0.9294, 0.5804], ["O", 0.4506, 0.4611, 0.8085], ["O", 0.9669, 0.881, 0.8456], ["O", 0.9241, 0.1426, 0.5546], ["O", 0.0196, 0.8056, 0.9441], ["O", 0.0128, 0.4721, 0.8383], ["O", 0.1419, 0.4587, 0.9025], ["Al", 0.4234, 0.8778, 0.622], ["Al", 0.505, 0.3652, 0.768], ["Al", 0.2836, 0.4336, 0.7986], ["P", 0.1438, 0.6465, 0.7526], ["O", 0.3786, 0.3777, 0.4238], ["Al", 0.8049, 0.1918, 0.5902], ["O", 0.8893, 0.9711, 0.7644], ["O", 0.8309, 0.4849, 0.758], ["Al", 0.6359, 0.0104, 0.8517], ["Al", 0.5748, 0.5295, 0.8338], ["O", 0.6412, 0.9741, 0.9046], ["O", 0.5449, 0.5143, 0.4581], ["O", 0.9685, 0.0552, 0.4674], ["O", 0.3568, 0.8436, 0.8021], ["O", 0.612, 0.637, 0.873], ["O", 0.93, 0.264, 0.6191], ["O", 0.8806, 0.9039, 0.5295], ["O", 0.6836, 0.7152, 0.5449], ["Al", 0.7305, 0.3615, 0.7415], ["O", 0.1403, 0.6226, 0.9806], ["O", 0.9688, 0.8384, 0.6887], ["O", 0.6104, 0.2381, 0.8714], ["P", 0.0972, 0.6889, 0.6044], ["O", 0.1462, 0.6503, 0.4289], ["O", 0.7244, 0.2985, 0.5595], ["O", 0.4761, 0.9998, 0.4675], ["P", 0.756, 0.4315, 0.5526], ["O", 0.3553, 0.9799, 0.7334], ["O", 0.3276, 0.9366, 0.8718], ["O", 0.7093, 0.1216, 0.6223], ["P", 0.2364, 0.008, 0.559], ["O", 0.4628, 0.714, 0.6053], ["Al", 0.9931, 0.7307, 0.8315], ["O", 0.7294, 0.5347, 0.9499], ["O", 0.7171, 0.0743, 0.5064], ["O", 0.1728, 0.307, 0.8099], ["Al", 0.0497, 0.202, 0.5848], ["Al", 0.6024, 0.3725, 0.4811], ["O", 0.7341, 0.3222, 0.4565], ["O", 0.4181, 0.36, 0.8894], ["Al", 0.8518, 0.97, 0.8154], ["O", 0.2186, 0.223, 0.9081], ["Al", 0.3319, 0.0199, 0.6839], ["Al", 0.0206, 0.3023, 0.8306], ["O", 0.6366, 0.1272, 0.424], ["O", 0.8681, 0.9818, 0.9078], ["P", 0.1067, 0.1726, 0.701], ["Al", 0.3475, 0.2128, 0.4979], ["Al", 0.139, 0.8077, 0.6808], ["O", 0.0028, 0.5845, 0.5961], ["O", 0.7605, 0.7766, 0.9109], ["O", 0.7183, 0.8782, 0.8297], ["O", 0.7593, 0.1003, 0.8312], ["O", 0.9993, 0.086, 0.6891], ["Al", 0.2795, 0.0616, 0.9066], ["Al", 0.8068, 0.7917, 0.6762], ["P", 0.5014, 0.2493, 0.9013], ["Al", 0.8509, 0.483, 0.8137], ["O", 0.0929, 0.7054, 0.791], ["O", 0.0738, 0.6647, 0.8728], ["Al", 0.7251, 0.2635, 0.8281], ["P", 0.2283, 0.4159, 0.5505], ["O", 0.3124, 0.3532, 0.5201], ["Al", 0.5871, 0.6307, 0.5027], ["Al", 0.6368, 0.0075, 0.6473], ["O", 0.7725, 0.7123, 0.6295], ["Al", 0.0233, 0.8369, 0.5425], ["O", 0.2522, 0.1995, 0.4558], ["O", 0.0256, 0.8093, 0.5961], ["O", 0.9786, 0.2273, 0.8729], ["O", 0.9573, 0.6981, 0.5184], ["O", 0.5383, 0.2794, 0.9468], ["Al", 0.8055, 0.769, 0.5129], ["P", 0.1206, 0.5351, 0.8648], ["Al", 0.631, 0.7415, 0.596], ["O", 0.3043, 0.1008, 0.5329], ["P", 0.366, 0.9621, 0.8281], ["O", 0.8534, 0.6497, 0.8258], ["Al", 0.8831, 0.5707, 0.7171], ["O", 0.3568, 0.3033, 0.7641], ["O", 0.6539, 0.477, 0.5217], ["O", 0.5987, 0.8876, 0.6132], ["O", 0.2235, 0.1412, 0.6768], ["Al", 0.8717, 0.0577, 0.5105], ["O", 0.1146, 0.0226, 0.8974], ["O", 0.3871, 0.8645, 0.9907], ["O", 0.1445, 0.3246, 0.5728], ["O", 0.7582, 0.9173, 0.9701], ["O", 0.0356, 0.6114, 0.7251], ["O", 0.2686, 0.8856, 0.6595], ["O", 0.1517, 0.0762, 0.5897], ["O", 0.4991, 0.0106, 0.825], ["O", 0.1328, 0.6779, 0.6492], ["Al", 0.608, 0.6358, 0.7421], ["Al", 0.998, 0.5403, 0.5106], ["Al", 0.3638, 0.6379, 0.5691], ["O", 0.1522, 0.9266, 0.5317], ["O", 0.6392, 0.2775, 0.7782], ["O", 0.2299, 0.539, 0.759], ["O", 0.3022, 0.4359, 0.9643], ["O", 0.0634, 0.3033, 0.6906], ["O", 0.8753, 0.3138, 0.8063], ["Al", 0.596, 0.103, 0.4755], ["O", 0.2828, 0.0663, 0.8117], ["O", 0.3382, 0.8448, 0.4302], ["Al", 0.6551, 0.6548, 0.9264], ["O", 0.7126, 0.7174, 0.4694], ["O", 0.6251, 0.6436, 0.7963], ["Al", 0.8998, 0.98, 0.7126], ["O", 0.5463, 0.7121, 0.9589], ["O", 0.7432, 0.504, 0.5926], ["Al", 0.7078, 0.7216, 0.8361], ["O", 0.7069, 0.435, 0.8356], ["O", 0.1453, 0.5051, 0.5267], ["O", 0.8885, 0.4956, 0.668], ["O", 0.2071, 0.6956, 0.5755], ["Al", 0.0639, 0.1719, 0.9121], ["O", 0.8604, 0.8699, 0.434], ["O", 0.4344, 0.1281, 0.9005], ["O", 0.5106, 0.2411, 0.4904], ["O", 0.7949, 0.2868, 0.7012], ["O", 0.7595, 0.6805, 0.7137], ["Al", 0.8594, 0.5739, 0.6216], ["O", 0.8729, 0.3715, 0.9843]]}, "structure_after_r2scan": {"lattice_angstrom": [[10.88, 0.0, 0.0], [0.0, 10.88, 0.0], [0.0, 0.0, 32.629]], "sites_fractional": [["Si", 0.9559, 0.9871, 0.4231], ["Si", 0.2783, 0.2687, 0.4136], ["Si", 0.0437, 0.5439, 0.4173], ["Si", 0.241, 0.7526, 0.4076], ["Si", 0.4441, 0.9527, 0.4223], ["Si", 0.7261, 0.2435, 0.4129], ["Si", 0.478, 0.4839, 0.4119], ["Si", 0.7616, 0.7652, 0.4188], ["Si", 0.1279, 0.3808, 0.3776], ["Si", 0.3738, 0.1141, 0.376], ["Si", 0.1077, 0.8886, 0.3771], ["Si", 0.3736, 0.6276, 0.3715], ["Si", 0.6193, 0.3778, 0.3707], ["Si", 0.8724, 0.1304, 0.3766], ["Si", 0.611, 0.8729, 0.3807], ["Si", 0.8791, 0.6282, 0.3778], ["Si", 0.0026, 0.252, 0.335], ["Si", 0.2435, 0.0002, 0.3337], ["Si", 0.9971, 0.754, 0.3337], ["Si", 0.2496, 0.4968, 0.3323], ["Si", 0.4962, 0.2429, 0.3326], ["Si", 0.7446, 0.9988, 0.336], ["Si", 0.504, 0.7506, 0.3329], ["Si", 0.7537, 0.5036, 0.3338], ["Si", 0.125, 0.125, 0.2918], ["Si", 0.375, 0.375, 0.2918], ["Si", 0.125, 0.625, 0.2918], ["Si", 0.375, 0.875, 0.2918], ["Si", 0.625, 0.125, 0.2918], ["Si", 0.875, 0.375, 0.2918], ["Si", 0.625, 0.625, 0.2918], ["Si", 0.875, 0.875, 0.2918], ["Si", 0.0, 0.0, 0.2501], ["Si", 0.25, 0.25, 0.2501], ["Si", 0.0, 0.5, 0.2501], ["Si", 0.25, 0.75, 0.2501], ["Si", 0.5, 0.0, 0.2501], ["Si", 0.75, 0.25, 0.2501], ["Si", 0.5, 0.5, 0.2501], ["Si", 0.75, 0.75, 0.2501], ["Si", 0.125, 0.375, 0.2084], ["Si", 0.375, 0.125, 0.2084], ["Si", 0.125, 0.875, 0.2084], ["Si", 0.375, 0.625, 0.2084], ["Si", 0.625, 0.375, 0.2084], ["Si", 0.875, 0.125, 0.2084], ["Si", 0.625, 0.875, 0.2084], ["Si", 0.875, 0.625, 0.2084], ["Si", 0.0, 0.25, 0.1667], ["Si", 0.25, 0.0, 0.1667], ["Si", 0.0, 0.75, 0.1667], ["Si", 0.25, 0.5, 0.1667], ["Si", 0.5, 0.25, 0.1667], ["Si", 0.75, 0.0, 0.1667], ["Si", 0.5, 0.75, 0.1667], ["Si", 0.75, 0.5, 0.1667], ["Si", 0.125, 0.125, 0.125], ["Si", 0.375, 0.375, 0.125], ["Si", 0.125, 0.625, 0.125], ["Si", 0.375, 0.875, 0.125], ["Si", 0.625, 0.125, 0.125], ["Si", 0.875, 0.375, 0.125], ["Si", 0.625, 0.625, 0.125], ["Si", 0.875, 0.875, 0.125], ["Si", 0.0046, 0.9956, 0.0824], ["Si", 0.2501, 0.2512, 0.0819], ["Si", 0.9977, 0.5035, 0.082], ["Si", 0.2511, 0.7482, 0.0832], ["Si", 0.4973, 0.0039, 0.0857], ["Si", 0.7501, 0.2495, 0.0835], ["Si", 0.502, 0.4963, 0.0825], ["Si", 0.7578, 0.744, 0.0828], ["Si", 0.1181, 0.3728, 0.0408], ["Si", 0.3843, 0.1315, 0.0406], ["Si", 0.133, 0.8746, 0.039], ["Si", 0.3738, 0.6183, 0.042], ["Si", 0.6328, 0.3789, 0.0394], ["Si", 0.876, 0.121, 0.0429], ["Si", 0.616, 0.8652, 0.0489], ["Si", 0.8857, 0.6335, 0.0349], ["Si", 0.9705, 0.2665, 0.0], ["Si", 0.2901, 0.977, 0.0029], ["Si", 0.0431, 0.7358, 0.991], ["Si", 0.2307, 0.5126, 0.0011], ["Si", 0.5415, 0.2254, 0.9989], ["Si", 0.7216, 0.0063, 0.0113], ["Si", 0.4847, 0.7612, 0.0033], ["Si", 0.7762, 0.4838, 0.997], ["O", 0.4551, 0.6446, 0.5251], ["O", 0.2604, 0.0377, 0.9602], ["O", 0.634, 0.1098, 0.9901], ["O", 0.1393, 0.1474, 0.7465], ["O", 0.4917, 0.7197, 0.7347], ["Al", 0.0071, 0.9024, 0.9054], ["Al", 0.3802, 0.8218, 0.7499], ["O", 0.6059, 0.4603, 0.7394], ["O", 0.2122, 0.7469, 0.7315], ["Al", 0.2555, 0.1874, 0.7805], ["O", 0.9888, 0.4947, 0.46], ["O", 0.0117, 0.2001, 0.9587], ["O", 0.7565, 0.9384, 0.6843], ["P", 0.7507, 0.9097, 0.9249], ["O", 0.2366, 0.5199, 0.8423], ["O", 0.8895, 0.4464, 0.5347], ["Al", 0.2698, 0.3644, 0.9194], ["O", 0.3201, 0.481, 0.5818], ["Al", 0.9218, 0.3181, 0.6717], ["O", 0.4773, 0.9895, 0.6538], ["O", 0.339, 0.9262, 0.5813], ["O", 0.4559, 0.455, 0.8109], ["O", 0.9682, 0.8783, 0.848], ["O", 0.9289, 0.1385, 0.5553], ["O", 0.0141, 0.8009, 0.9467], ["O", 0.0099, 0.4618, 0.8395], ["O", 0.1336, 0.4495, 0.9049], ["Al", 0.455, 0.8769, 0.6135], ["Al", 0.5147, 0.3607, 0.7695], ["Al", 0.29, 0.4282, 0.8003], ["P", 0.1438, 0.6391, 0.7545], ["O", 0.3799, 0.3778, 0.4261], ["Al", 0.8097, 0.1876, 0.5906], ["O", 0.8889, 0.9733, 0.7665], ["O", 0.84, 0.489, 0.7628], ["Al", 0.6347, 0.0037, 0.8535], ["Al", 0.5789, 0.5234, 0.8368], ["O", 0.6367, 0.9696, 0.9062], ["O", 0.548, 0.5134, 0.4581], ["O", 0.9742, 0.053, 0.4675], ["O", 0.3508, 0.8407, 0.8033], ["O", 0.6091, 0.6296, 0.8765], ["O", 0.9349, 0.2567, 0.6207], ["O", 0.8873, 0.9, 0.5286], ["O", 0.6969, 0.7107, 0.5428], ["Al", 0.7641, 0.3405, 0.7538], ["O", 0.1391, 0.6208, 0.9822], ["O", 0.9642, 0.8305, 0.6931], ["O", 0.6098, 0.2357, 0.8755], ["P", 0.1021, 0.6851, 0.6058], ["O", 0.1487, 0.6506, 0.4308], ["O", 0.7305, 0.2978, 0.5614], ["O", 0.4813, 0.9974, 0.4683], ["P", 0.7624, 0.4294, 0.5521], ["O", 0.3714, 0.9696, 0.7322], ["O", 0.3209, 0.9355, 0.8728], ["O", 0.7143, 0.1232, 0.6248], ["P", 0.243, 0.0032, 0.5582], ["O", 0.4814, 0.7127, 0.6041], ["Al", 0.9957, 0.7278, 0.8345], ["O", 0.7266, 0.5329, 0.953], ["O", 0.7214, 0.0731, 0.5079], ["O", 0.172, 0.3039, 0.808], ["Al", 0.0546, 0.1981, 0.5852], ["Al", 0.6066, 0.3703, 0.4795], ["O", 0.74, 0.3195, 0.4567], ["O", 0.4158, 0.356, 0.8919], ["Al", 0.8524, 0.9676, 0.8179], ["O", 0.2149, 0.22, 0.9062], ["Al", 0.3353, 0.0034, 0.6827], ["Al", 0.0187, 0.2947, 0.8268], ["O", 0.642, 0.1251, 0.4247], ["O", 0.8635, 0.9782, 0.9098], ["P", 0.1179, 0.1631, 0.7006], ["Al", 0.3532, 0.209, 0.4972], ["Al", 0.1298, 0.8021, 0.6842], ["O", 0.0096, 0.5787, 0.5967], ["O", 0.7552, 0.7728, 0.9111], ["O", 0.7194, 0.8741, 0.8318], ["O", 0.7578, 0.0957, 0.8345], ["O", 0.0113, 0.0735, 0.6898], ["Al", 0.2756, 0.0597, 0.9085], ["Al", 0.8072, 0.7849, 0.6788], ["P", 0.4982, 0.2456, 0.9046], ["Al", 0.852, 0.487, 0.8177], ["O", 0.087, 0.6953, 0.7925], ["O", 0.0761, 0.6553, 0.8743], ["Al", 0.7221, 0.2573, 0.8331], ["P", 0.2344, 0.4109, 0.5525], ["O", 0.3172, 0.3439, 0.5231], ["Al", 0.594, 0.6272, 0.5009], ["Al", 0.6464, 0.001, 0.6466], ["O", 0.78, 0.7061, 0.6314], ["Al", 0.0289, 0.8316, 0.5411], ["O", 0.2519, 0.2015, 0.4569], ["O", 0.0307, 0.8031, 0.5946], ["O", 0.9768, 0.2138, 0.868], ["O", 0.9662, 0.6934, 0.5168], ["O", 0.5334, 0.2761, 0.9497], ["Al", 0.8151, 0.7661, 0.5092], ["P", 0.1182, 0.5243, 0.8667], ["Al", 0.6508, 0.7357, 0.5939], ["O", 0.3132, 0.0932, 0.532], ["P", 0.3632, 0.9585, 0.8293], ["O", 0.8552, 0.648, 0.8322], ["Al", 0.8843, 0.5625, 0.7186], ["O", 0.3645, 0.3, 0.766], ["O", 0.6609, 0.4728, 0.5212], ["O", 0.6225, 0.8884, 0.6076], ["O", 0.2381, 0.1367, 0.6781], ["Al", 0.8765, 0.0549, 0.5101], ["O", 0.1105, 0.0186, 0.9005], ["O", 0.385, 0.8659, 0.9914], ["O", 0.1497, 0.3228, 0.5762], ["O", 0.7532, 0.911, 0.9716], ["O", 0.0395, 0.5997, 0.726], ["O", 0.2421, 0.8898, 0.6631], ["O", 0.1579, 0.0727, 0.5883], ["O", 0.498, 0.0016, 0.8272], ["O", 0.1247, 0.6747, 0.6516], ["Al", 0.6141, 0.6251, 0.7461], ["Al", 0.0061, 0.5347, 0.5099], ["Al", 0.374, 0.6322, 0.5699], ["O", 0.1615, 0.9175, 0.5319], ["O", 0.642, 0.268, 0.7831], ["O", 0.2333, 0.5355, 0.7621], ["O", 0.2985, 0.4336, 0.9654], ["O", 0.0739, 0.2929, 0.6897], ["O", 0.8694, 0.3062, 0.8028], ["Al", 0.6017, 0.1005, 0.4757], ["O", 0.2858, 0.0652, 0.8119], ["O", 0.3395, 0.8438, 0.432], ["Al", 0.6514, 0.6511, 0.9296], ["O", 0.7162, 0.7128, 0.4677], ["O", 0.634, 0.6378, 0.8006], ["Al", 0.9025, 0.9771, 0.7144], ["O", 0.5442, 0.7144, 0.9608], ["O", 0.7499, 0.5053, 0.5918], ["Al", 0.7089, 0.7187, 0.8421], ["O", 0.7136, 0.4288, 0.84], ["O", 0.1518, 0.5003, 0.5287], ["O", 0.8909, 0.4869, 0.6692], ["O", 0.2193, 0.6897, 0.5804], ["Al", 0.0596, 0.1708, 0.9102], ["O", 0.8618, 0.8684, 0.4366], ["O", 0.4318, 0.1243, 0.9026], ["O", 0.5158, 0.2392, 0.4908], ["O", 0.8194, 0.2781, 0.7094], ["O", 0.7612, 0.6729, 0.7156], ["Al", 0.8671, 0.5669, 0.6225], ["O", 0.8729, 0.3734, 0.9863]]}, "definitions": "The barrier for holes is the channel's valence edge less the insulator's, and that for electrons is the insulator's conduction edge less the channel's. By our own rule, the glass's valence edge passes over one filled level for every 20 anions, which in oxides usually puts it 0.2 to 0.7 eV under the highest, and with nitrogen can put it further. Its conduction edge passes over up to as many empty levels that are spread over fewer than ten atoms.", "run_times": ["r²SCAN and HSE06 on the channel's crystal in our DFT code (8 atoms): 26 s on 16 vCPUs (Intel Xeon).", "melt, quench and vibrations of the glass with PET-MAD, 6 runs (119 atoms): 1,137 to 1,260 s each on 4 vCPUs (Intel Xeon).", "r²SCAN relaxation of the glass in our DFT code, 6 runs (119 atoms): 108 to 383 s each on 16 vCPUs (AMD EPYC, Intel Xeon).", "levels of the glass in our DFT code, once with HSE06 and twice with dielectric-dependent PBE0, 6 runs (119 atoms): 293 to 445 s each on 16 vCPUs (AMD EPYC).", "melt and quench of the insulator on the channel with PET-MAD, 10 runs (239 atoms): 562 to 1,714 s each on 16 vCPUs (AMD EPYC, Intel Xeon).", "r²SCAN relaxation of the stack in our DFT code, 10 runs (239 atoms): 91 to 303 s each on 16 vCPUs (AMD EPYC, Intel Xeon)."]}